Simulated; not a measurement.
{"formula": "Ta5Ni4P4", "space_group": "I4/m", "property": "orbital make-up of the electronic states", "method": {"name": "r²SCAN, with Löwdin's projections of the states", "program": "our DFT code", "known_error": "In our tests on 61 crystals, our DFT code and VASP agreed within 0.05 eV on a centre and 1 point on a share nine times in ten, but another choice of orbitals often changes a share by 10 to 60% of itself, and typically moves a centre by 0.1 eV, or by 0.3 for an early metal's d and 0.7 for a metal's p."}, "notes": ["Our DFT code projects the states on free atoms' orbitals, made orthogonal by Löwdin's method, and our own script averages over energy, so counts and shares are approximate.", "A shell's centre is the mean energy of the middle 80% of its filled states, over all its element's atoms, and its marks are the means around their 10% and 90% points. Its count includes its share of the bonds, so a formally empty shell has one too.", "Energies are from the Fermi level, and states are counted down to −12 eV, or −17 for Ta 5d and P 3p. A shell may have gaps between its marks, so its centre is a mean and needn't be a level. Weight in a distant band can pull a mark far out, and the centre too.", "Densities of states are of both spins, and are converged to about 5%, except beside narrow peaks and in dips. Those at the Fermi level are averaged over about 0.1 eV, so beside a steep edge they take in its tail.", "The rest of the states lies in shells that aren't named, such as most elements' outer s, or in no orbital, as between the atoms. Most metals' empty p shells aren't projected on, so their neighbours' counts and shares take in part of that weight.", "These states are calculated without spin–orbit coupling, which would split Ta 5d."], "values": {"filled_shells": {"Ta 5d": {"electrons_per_atom": 4.2, "centre_eV": -3.41, "lower_mark_eV": -8.1, "upper_mark_eV": -0.8}, "Ni 3d": {"electrons_per_atom": 8.9, "centre_eV": -2.52, "lower_mark_eV": -4.7, "upper_mark_eV": -0.9}, "P 3p": {"electrons_per_atom": 3.7, "centre_eV": -5.96, "lower_mark_eV": -8.0, "upper_mark_eV": -2.9}}, "states_at_the_fermi_level_per_eV_per_atom": 0.35, "mean_states_per_eV_per_atom_in_ranges_from_the_fermi_level": {"−1.5 to 0 eV": 0.67, "−0.3 to 0 eV": 0.39, "0 to 0.3 eV": 0.33, "0 to 1.5 eV": 0.39}, "shares_at_the_fermi_level_percent": {"Ta 5d": 51, "Ni 3d": 34, "P 3p": 8, "the rest": 7}, "states_at_the_fermi_level_per_eV_per_atom_of_its_element": {"Ta 5d": 0.47, "Ni 3d": 0.39, "P 3p": 0.087}}, "structure": {"cell": {"a": 9.891, "c": 3.502}, "sites": [["Ta", "2a", 0, 0, 0], ["Ta", "8h", 0.3052, 0.3685, 0], ["Ni", "8h", 0.1107, 0.5866, 0], ["P", "8h", 0.0549, 0.2596, 0]], "relaxed_in": "r²SCAN", "starting_structure": "a calculated one from the Materials Project"}, "ground_state": {"method": "r²SCAN", "program": "our DFT code", "energy_above_hull_meV_per_atom": 0, "magnetic_order": "none"}, "notes_on_the_results": {"notes": ["Within 1.5 eV of the Fermi level the density of states, per eV and atom and averaged over about 0.1 eV, is highest (1.13) at −1.40 eV. Within 1.5 eV of the Fermi level it is lowest (0.31) at +0.45 eV."]}, "run_times": {"this_property": ["Our DFT code, r²SCAN single point with density of states (13 atoms, 11×11×11 k-mesh, 20×20×20 k-mesh for the density of states): 71 s on 16 vCPUs (AMD EPYC)."]}}